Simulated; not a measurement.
{"property": "formation energy and charge levels of a defect in a 2D semiconductor or insulator", "host": "monolayer WSe₂ (2H)", "formula": "WSe2", "defect": "an interstitial of P inside the layer", "symbol": "P_i", "series": ["Interstitials in monolayer WSe₂, with what is put in changing", "Monolayers with P as an interstitial, with the host changing"], "method": "Plane-wave PAW DFT in our DFT code, on a free-standing monolayer that repeats only in its plane, with no symmetry and no vibrations. r²SCAN+rVV10 made 91 rough relaxations in a cell of 48 sites at one k-point, from different sites, remade bonds, random moves and net spins, and from the lowest neutral shapes among 120 relaxations in a learned potential. The search had no starts from the learned potential PET-MAD. In 3,051 other cases its starts gave a neutral form over 0.1 eV (4% of a typical gap) below the other first starts' in 1.0%, and such a form of another defect in 2.4%. That test covered only neutral states. r²SCAN+rVV10 relaxed the lowest few at each charge in the main cell of 108 sites at Γ, and HSE06, which has no dispersion here, relaxed the lowest few of those, and each charge's shape at the next. r²SCAN+rVV10 also tried HSE06's lowest. rev-vdW-DF2 relaxed only r²SCAN+rVV10's lowest, or failing that HSE06's. Each of these three functionals has its own lattice, which is held. Forces were brought under 0.025 eV/Å. The charges from −2 to +2 were tried. The screened hybrid is a single point on HSE06's structure. It is r²SCAN with a share of exact exchange that follows the sheet's calculated screening, from 6% at short range to 100% at long range. Spin–orbit coupling is only in the values that name it, which are single points with any moment along the normal. Each listed charge's lowest state in the main cell was tested by our DFT code's search for lower electronic states. A charged cell is corrected to a lone defect by our own form of the dielectric-slab correction (after Komsa and others, Phys. Rev. X 4, 031044), with r²SCAN+rVV10's static polarisabilities and the far atoms' potentials.", "lab_check_and_known_error": "This kind missed its lab check for levels, sites and ionisation energies, and passed it for the type of doping. The levels were measured by tunnelling in Mo and W dichalcogenides on substrates, while these sheets are free, and are themselves uncertain by 0.1 to 0.35 eV. With spin–orbit shifts added, HSE06's one-electron levels missed 21 measured depths by 0.30 eV on average (14% of the gap, against a mark of 10%), mostly by being shallower, and ordered 87% of clearly different pairs rightly. Its charge transition levels missed 12 by 0.29 eV (15%), the screened hybrid's by 0.27 (14%), and both ordered only 55% rightly. HSE06 had the measured type of doping in 24 of 26 cases, and the site, shape or spin in 10 of 14, some of them measured on thicker crystals, and two hosts' ionisation energies missed by 3% on average. Before doubtful measurements were set aside those were 25 of 29, 10 of 15 and, for three hosts, 6%. No formation energy was checked against a measurement. In r²SCAN+rVV10, and mostly in Mo and W dichalcogenides, a cell about twice as large moved formation energies and levels by 0.02 eV on average (under 1% of the mean energy or gap), though a shallow carrier's can move by 0.2. In that functional VASP repeated 49 formation energies to 0.02 eV on average (0.7% of their mean size), and 99 levels to under 0.01 eV (0.3% of the gap). In 59 cases from across this kind, a search with three times the starts found an HSE06 state that was over 0.1 eV lower (4% of a typical gap) at 10 of 195 charges, by up to 0.85 eV, though at none in a Mo or W dichalcogenide.", "definitions": "A defect counts as named while its guests stay near their sites and no other atom leaves its own by most of a bond. Other defects of the same atoms, such as swaps, weren't searched in full. Charge transition levels are thermodynamic, between the lowest shapes and spins found at each charge, and include the weakly screened energy of charging a sheet in vacuum. Of the band gaps, only the screened hybrid's and G₀W₀'s have that energy too, so a level just beyond another method's edge (a negative depth) can be inside a free sheet's gap. The screened hybrid's depths can be a few tenths of an eV too large, as its gap is mostly wider than G₀W₀'s and lacks spin–orbit coupling. A substrate or a dielectric would narrow the gap, and make donors and acceptors shallower. A carrier spreads over the cell if its mean weight on the outer half of the atoms is over 60% of that on all. A charge that is only such a carrier isn't counted, and a method that doesn't hold a charge has no value for its levels. A defect that is positive at mid-gap acts as a donor, and one that is negative as an acceptor, while a neutral one may still be a deep trap. There two charges are given where a level lies within 0.1 eV, and a neutral defect's spread carrier counts as given up. The screening length is 2π times the in-plane polarisability. One-electron levels are Kohn–Sham eigenvalues above that method's valence band, aligned by the far atoms with no charge correction. They're among the ten bands on either side of the last filled one, less those that spread over the cell. Without spin or spin–orbit coupling each holds two electrons. HSE06's solid reservoirs have r²SCAN+rVV10's cells, which are scaled to its own minimum unless they hold layers, chains or molecules. In a limit that is rich in one of the host's elements, the monolayer sets the other's, and no further compound is considered. A method in which the monolayer is unstable against its elements has no such limits. Heights count from the bent sheet, and nearest atoms are in Å from the defect's middle, with z along the normal. Moments are Hirshfeld's. A small v is a vacancy.", "notes": ["In HSE06 and r²SCAN+rVV10 neutral P_i is metastable, since the same atoms are lower as another defect, which is described at the end. No barrier between them was calculated, and no other neutral value is of that form.", "P_i(-1) has opposed moments in HSE06, which favours them, so it may be a broken-symmetry stand-in for the true spin state. Its largest moment is 0.6 μB there, and 0.0 in r²SCAN+rVV10, where a search found a state only 4 meV lower, probably with moments.", "In r²SCAN+rVV10 the level to the charge +2 lies well inside the valence band, and isn't listed.", "In HSE06 the level to the charge -2 lies well inside the conduction band, and isn't listed.", "This interstitial is highly metastable, and pushes one of the host's atoms off its site at only some charges. Each form is the lowest that stayed inside the sheet, so its levels and its stable and mid-gap charges may join different centres, and depend on which forms count.", "In HSE06 the charge -1 is stable over less than 0.15 eV, which is within the method's error."], "host_values": {"lattice_constants_Å": {"HSE06": [3.287], "r²SCAN+rVV10": [3.299], "rev-vdW-DF2": [3.304]}, "bonds_in_HSE06_Å": {"W–Se": [2.52]}, "band_gap_eV": {"HSE06": 2.08, "screened hybrid": 2.58, "r²SCAN+rVV10": 1.7, "rev-vdW-DF2": 1.6, "r²SCAN+rVV10 with spin–orbit coupling": 1.41, "G₀W₀ from r²SCAN, on HSE06's structure": 2.35}, "valence_band_from_the_vacuum_eV": {"HSE06": -5.47, "screened hybrid": -5.77, "r²SCAN+rVV10": -5.34, "rev-vdW-DF2": -5.31, "r²SCAN+rVV10 with spin–orbit coupling": -5.09}, "static_screening_length_in_r²SCAN+rVV10_Å": 44.1, "formation_energy_eV_per_formula_unit": {"HSE06": -1.94, "r²SCAN+rVV10": -1.62, "rev-vdW-DF2": -1.48}}, "formation_energy_when_neutral_eV": {"caution": "Some of these results are doubtful; see the notes after them.", "from black P": {"HSE06": 4.44, "r²SCAN+rVV10": 4.46, "rev-vdW-DF2": 4.25}, "notes_on_the_results": {"caution": ["The defect overlaps its images, so this value depends on the cell's size. In r²SCAN+rVV10 it moves by +0.16 eV from Γ to the zone's boundary. In r²SCAN+rVV10 and rev-vdW-DF2 a carrier spreads over the cell, unlike in HSE06. At the charge 0 the same atoms were 3.3 eV lower as another defect, in HSE06, which isn't counted."]}}, "energy_released_as_the_free_neutral_atom_joins_the_sheet_eV": {"HSE06": -1.1, "r²SCAN+rVV10": -0.91, "rev-vdW-DF2": -0.6}, "charge_with_the_Fermi_level_at_mid_gap": {"HSE06": "+1", "screened hybrid": "+1", "r²SCAN+rVV10": "+1", "rev-vdW-DF2": "+1"}, "charges_stable_within_the_gap": {"HSE06": [1, 0, -1], "screened hybrid": [1, 0, -1]}, "charge_transition_levels": [{"transition": "(+1/0)", "caution": "Some of these results are doubtful; see the notes after them.", "from_the_vacuum_eV": {"HSE06": -4.0, "screened hybrid": -4.03, "r²SCAN+rVV10": -4.08, "rev-vdW-DF2": -4.19, "r²SCAN+rVV10 with spin–orbit coupling": -4.09}, "above_the_valence_band_eV": {"HSE06": 1.47, "screened hybrid": 1.74, "r²SCAN+rVV10": 1.27, "rev-vdW-DF2": 1.12, "r²SCAN+rVV10 with spin–orbit coupling": 1.0}, "below_the_conduction_band_eV": {"HSE06": 0.6, "screened hybrid": 0.84, "r²SCAN+rVV10": 0.43, "rev-vdW-DF2": 0.48, "r²SCAN+rVV10 with spin–orbit coupling": 0.42}, "notes_on_the_results": {"caution": ["In r²SCAN+rVV10, rev-vdW-DF2 and r²SCAN+rVV10 with spin–orbit coupling a carrier spreads over the cell, unlike in HSE06. At the charge 0 the same atoms were 3.3 eV lower as another defect, in HSE06, which isn't counted."]}}, {"transition": "(0/-1)", "caution": "Some of these results are doubtful; see the notes after them.", "from_the_vacuum_eV": {"HSE06": -3.54, "screened hybrid": -3.65, "r²SCAN+rVV10": -3.75, "rev-vdW-DF2": -3.83, "r²SCAN+rVV10 with spin–orbit coupling": -3.78}, "above_the_valence_band_eV": {"HSE06": 1.94, "screened hybrid": 2.12, "r²SCAN+rVV10": 1.6, "rev-vdW-DF2": 1.48, "r²SCAN+rVV10 with spin–orbit coupling": 1.31}, "below_the_conduction_band_eV": {"HSE06": 0.14, "screened hybrid": 0.46, "r²SCAN+rVV10": 0.1, "rev-vdW-DF2": 0.12, "r²SCAN+rVV10 with spin–orbit coupling": 0.1}, "notes_on_the_results": {"caution": ["The defect overlaps its images, so this value depends on the cell's size. In r²SCAN+rVV10 it moves by -0.16 eV from Γ to the zone's boundary. In r²SCAN+rVV10, rev-vdW-DF2 and r²SCAN+rVV10 with spin–orbit coupling a carrier spreads over the cell, unlike in HSE06. At the charge 0 the same atoms were 3.3 eV lower as another defect, in HSE06, which isn't counted. At the charge -1 the same atoms were 4.3 eV lower as another defect, in r²SCAN+rVV10's rough search, which isn't counted."]}}], "agreement_of_the_methods": "HSE06, r²SCAN+rVV10 and rev-vdW-DF2 agree on the sign of the formation energy from the elements, and span 0.21 eV, or 5% of the largest. HSE06, screened hybrid, r²SCAN+rVV10 and rev-vdW-DF2 agree on its charge at mid-gap. From the vacuum, the 4 functionals' (+1/0) levels span 0.19 eV, or 9% of HSE06's gap. From the vacuum, the 4 functionals' (0/-1) levels span 0.29 eV, or 14% of HSE06's gap.", "states": [{"charge": 1, "method": "HSE06", "net_spin_μB": 0, "structure": "One P lies in the sheet's middle plane, in a hollow, with 3 W at 2.24 Å and 6 Se at 2.57 Å.", "Bader_charges_e": ["P -0.10"], "one_electron_levels_in_the_gap_eV": {"HSE06": [], "r²SCAN+rVV10 with spin–orbit coupling": ["1.38 (×2): empty"]}, "charge_correction_eV": 0.77, "nearest_atoms": ["P 0.00 0.00 0.00", "W 1.94 -1.12 0.00", "W 0.00 2.24 0.00", "W -1.94 -1.12 0.00", "Se 1.71 0.99 1.64", "Se 1.71 0.99 -1.64", "Se -1.71 0.99 1.64", "Se -1.71 0.99 -1.64", "Se 0.00 -1.98 1.64", "Se 0.00 -1.98 -1.64", "W 3.35 1.93 0.00", "W -3.35 1.93 0.00", "W 0.00 -3.87 0.00"]}, {"charge": 0, "method": "HSE06", "net_spin_μB": 1, "structure": "One P lies in the sheet's middle plane, in a hollow, with 3 W at 2.25 (×2) and 2.26 Å and 6 Se at 2.55 (×2) and 2.58 (×4) Å.", "largest_moments_μB": ["W 0.60", "W 0.10", "W 0.06"], "Bader_charges_e": ["P -0.10"], "one_electron_levels_in_the_gap_eV": {"HSE06": ["1.26: up, filled, 67% on W, 33% on Se"], "r²SCAN+rVV10 with spin–orbit coupling": []}, "nearest_atoms": ["P 0.00 0.00 0.00", "W 1.99 -1.05 0.00", "W -1.96 -1.10 0.00", "W -0.03 2.26 0.00", "Se 0.00 -1.97 1.62", "Se 0.00 -1.97 -1.62", "Se 1.69 1.03 1.65", "Se 1.69 1.03 -1.66", "Se -1.74 1.01 1.64", "Se -1.74 1.01 -1.64", "W 3.33 1.96 0.00", "W -3.37 1.96 0.00"], "next_states_found": [{"higher_by_eV": {"HSE06": 0.09}, "net_spin_μB": 1, "structure": "One P lies 0.25 Å from the sheet's middle plane, in a hollow, with 3 W at 2.25, 2.27 and 2.30 Å and 4 Se at 2.49 (×2) and 2.58 (×2) Å. Of the host's atoms, these have drawn apart: Se–W from 2.52 to 3.22 Å."}, {"higher_by_eV": {"HSE06": 0.27}, "net_spin_μB": 1, "structure": "One W lies in the sheet's middle plane, in a hollow, with 1 P at 2.44 Å, 6 Se at 2.52 (×4) and 2.73 (×2) Å and 4 W at 2.56 (×2) and 3.71 (×2) Å. One P lies 1.05 Å sideways from a site of W, with 2 Se at 2.31 Å and 3 W at 2.42 (×2) and 2.44 Å. From it, that site's other neighbours are 4 Se at 3.24 Å."}]}, {"charge": -1, "method": "HSE06", "net_spin_μB": 0, "structure": "One W lies 1.37 Å sideways from a site of W, with 1 P at 2.45 Å, 6 Se at 2.51 (×4) and 2.74 (×2) Å and 4 W at 2.56 (×2) and 3.73 (×2) Å. From it, that site's other neighbours are 2 Se at 4.14 Å. One P lies 1.08 Å sideways from a site of W, with 2 Se at 2.33 Å and 3 W at 2.41 (×2) and 2.45 Å.", "largest_moments_μB": ["W 0.55", "W -0.55"], "Bader_charges_e": ["W +1.15", "P -0.21"], "one_electron_levels_in_the_gap_eV": {"HSE06": ["1.05: up, filled, 57% on W, 40% on Se", "1.88: up, empty, 70% on W, 29% on Se", "1.97: up, empty, 54% on W, 45% on Se", "1.05: down, filled, 57% on W, 40% on Se", "1.88: down, empty, 70% on W, 29% on Se", "1.97: down, empty, 54% on W, 45% on Se"], "r²SCAN+rVV10 with spin–orbit coupling": ["0.90 (×2): filled", "1.29 (×4): empty"]}, "charge_correction_eV": 0.74, "nearest_atoms": ["W -1.06 0.61 0.00", "P 1.06 -0.61 0.00", "Se 2.08 -1.20 2.02", "Se 2.07 -1.20 -2.01", "W 3.43 -0.22 0.00", "W 1.90 -2.87 0.00", "Se 0.17 2.03 1.67", "Se 0.17 2.03 -1.67", "Se -1.67 -1.17 1.67", "Se -1.67 -1.17 -1.67", "W -1.43 3.15 0.00", "W -3.44 -0.33 0.00", "Se -3.01 1.74 1.57", "Se -3.01 1.74 -1.57", "W -1.68 -3.06 0.00", "W 1.81 2.99 0.00", "Se 3.39 1.80 1.61", "Se 0.14 -3.83 1.61", "Se 3.39 1.80 -1.61", "Se 0.14 -3.83 -1.61"], "next_states_found": [{"higher_by_eV": {"HSE06": 0.07}, "net_spin_μB": 2, "structure": "One W lies 1.37 Å sideways from a site of W, with 1 P at 2.45 Å, 6 Se at 2.51 (×4) and 2.74 (×2) Å and 4 W at 2.56 (×2) and 3.75 (×2) Å. From it, that site's other neighbours are 2 Se at 4.14 Å. One P lies 1.08 Å sideways from a site of W, with 2 Se at 2.33 Å and 3 W at 2.42 (×2) and 2.45 Å."}, {"higher_by_eV": {"HSE06": 0.34}, "net_spin_μB": 0, "structure": "One P lies in the sheet's middle plane, in a hollow, with 3 W at 2.24 (×2) and 2.26 Å and 6 Se at 2.55 (×2) and 2.59 (×4) Å. Of the host's atoms, these have drawn together: W–W from 3.29 to 2.91 Å."}]}], "lowest_neutral_shapes_of_the_search": [{"method": "r²SCAN+rVV10, roughly, in the small cell", "above_the_lowest_eV": 0.0, "net_spin_μB": 1, "structure": "One P lies in the sheet's middle plane, in a hollow, with 3 W at 2.25 Å and 6 Se at 2.58 (×4) and 2.60 (×2) Å. Of the host's atoms, these have drawn together: W–W from 3.30 to 2.92 Å."}, {"method": "r²SCAN+rVV10, roughly, in the small cell", "above_the_lowest_eV": 0.05, "net_spin_μB": 1, "structure": "One W lies in the sheet's middle plane, in a hollow, with 1 P at 2.42 Å, 6 Se at 2.52 (×4) and 2.75 (×2) Å and 4 W at 2.55 (×2) and 3.71 (×2) Å. One P lies 1.02 Å sideways from a site of W, with 2 Se at 2.31 Å and 3 W at 2.40 and 2.42 (×2) Å. From it, that site's other neighbours are 4 Se at 3.20 (×2) and 3.22 (×2) Å."}, {"method": "r²SCAN+rVV10, roughly, in the small cell", "above_the_lowest_eV": 0.11, "net_spin_μB": 1, "structure": "One P lies 0.24 Å from the sheet's middle plane, in a hollow, with 3 W at 2.25, 2.27 and 2.30 Å and 4 Se at 2.47, 2.50, 2.58 and 2.61 Å. Of the host's atoms, these have drawn together: W–W from 3.30 to 2.95 Å. Of the host's atoms, these have drawn apart: Se–W from 2.53 to 3.15 Å."}, {"method": "r²SCAN+rVV10, roughly, in the small cell", "above_the_lowest_eV": 0.47, "net_spin_μB": 1, "structure": "One W lies in the sheet's middle plane, in a hollow, with 1 P at 2.38 Å, 6 Se at 2.51 (×2), 2.57 (×2) and 2.71 (×2) Å and 4 W at 2.52 (×2), 3.66 and 3.77 Å. One P lies 1.16 Å sideways from a site of W, with 2 Se at 2.31 Å and 3 W at 2.38, 2.45 and 2.63 Å. From it, that site's other neighbours are 4 Se at 2.74 (×2) and 3.56 (×2) Å."}], "the_same_neutral_atoms_as_another_defect": {"lower_by_eV": {"HSE06": 3.3, "r²SCAN+rVV10": 3.41}, "method": "HSE06", "net_spin_μB": 1, "structure": "One Se lies 1.92 Å outwards and 0.08 Å sideways from a site of Se, with 1 P at 2.13 Å. From it, that site's other neighbours are 3 W at 4.06 (×2) and 4.10 Å. One P lies 0.21 Å inwards and 0.05 Å sideways from a site of Se, with 1 Se at 2.13 Å and 3 W at 2.41 (×2) and 2.45 Å."}, "run_times": ["r²SCAN+rVV10 single point in our DFT code (48 atoms): 18 s on 4 vCPUs (AMD EPYC).", "r²SCAN+rVV10 rough relaxations of the search, up to eight in turn, in our DFT code, 15 runs (49 atoms): 216 to 2,097 s each on 4 vCPUs (AMD EPYC 9755).", "relaxations with a learned potential, and not DFT (49 atoms): 3 s on one shared H100.", "r²SCAN+rVV10 single point in our DFT code, 6 runs (108 to 109 atoms): 36 to 338 s each on 16 vCPUs (AMD EPYC, AMD EPYC 9755, Intel Xeon 6975P-C).", "r²SCAN+rVV10 relaxation in our DFT code, 15 runs (109 atoms): 102 to 474 s each on 16 vCPUs (AMD EPYC 9755, Intel Xeon 6975P-C).", "HSE06 single point in our DFT code (108 atoms): 14 s on one H200.", "HSE06 relaxation in our DFT code, 12 runs (109 atoms): 13 to 39 s each on one H100.", "r²SCAN+rVV10 search for a lower electronic state in our DFT code, 6 runs (109 atoms): 384 to 1,588 s each on 16 vCPUs (AMD EPYC 9755, Intel Xeon 6975P-C).", "HSE06 search for a lower electronic state in our DFT code, 7 runs (109 atoms): 44 to 95 s each on one H100.", "screened hybrid single point in our DFT code (108 atoms): 24 s on one H100.", "screened hybrid single point with a search for a lower electronic state in our DFT code, 4 runs (109 atoms): 58 to 122 s each on one H100.", "rev-vdW-DF2 single point in our DFT code (108 atoms): 27 s on 16 vCPUs (AMD EPYC).", "rev-vdW-DF2 relaxation with a search for a lower electronic state in our DFT code, 4 runs (109 atoms): 80 to 446 s each on 16 vCPUs (AMD EPYC 9755, Intel Xeon 6975P-C).", "r²SCAN+rVV10 spin–orbit single point in our DFT code (108 atoms): 14 s on one H100.", "r²SCAN+rVV10 spin–orbit single point with a search for a lower electronic state in our DFT code, 4 runs (109 atoms): 20 to 89 s each on one H100."]}